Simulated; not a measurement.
{"formula": "Ti0.5Cr0.5Rh3", "space_group": "Pm-3m", "property": "random alloy", "of": {"alloy": "Ti1-xCrxRh3", "x": 0.5}, "method": {"name": "r²SCAN on a special quasirandom cell of 64 atoms, at 0 K and without the entropy of mixing", "program": "The DFT code, and icet 4.0 for the arrangement", "known_error": "We have no test on such alloys, and in our tests on eight alloys of two metals, the mixing energy missed the measured or fitted one by 17 meV per atom on average, and by 48 in Cu–Au."}, "notes": ["Those differ slightly, which adds to the error of any difference between the runs, and can by itself fail a check.", "In our tests on metals, r²SCAN made strong magnets' moments 14% too large on average, and gave moments to many that have no magnetic order, which can also shift a mixing energy.", "The distances are means over each shared site's 12 nearest atoms.", "Our list of phases has no other structure of this formula, so none was compared.", "r²SCAN puts the magnetic metals Cr, Fe and Co too low in energy beside many of their compounds, so one that has been made can seem unstable, most of all where that element is among its competing phases. In our tests, the formation energies of CoSb, Co₂P, Zr₂Co, HfCo₂, FeGe, FeSi and Cr₃Si lay about 0.1 to 0.2 eV per atom above measured ones, but those of Pt's alloys with Cr or Fe (CrPt₃, FePt, FePt₃ and Fe₃Pt) lay about as far below."], "structure": {"cell": {"a": 3.805}, "sites": [[{"Ti": 0.5, "Cr": 0.5}, "1a", 0, 0, 0], ["Rh", "3c", 0, 0.5, 0.5]], "relaxed_in": "r²SCAN", "starting_structure": "one between the relaxed TiRh3 and CrRh3, both begun in the structure of TiRh3, which is a measured one from the Crystallography Open Database"}, "values": {"mixing_energy_meV_per_atom": 15.2, "interaction_parameter_eV_per_shared_site": 0.243, "formation_energy_eV_per_atom": -0.398, "net_spin_moment_μB_per_atom": 0.0, "mean_sizes_of_spin_moments_in_atomic_spheres_μB": {"Cr": 2.75, "Ti": 0.2}, "density_g_per_cm3": 10.81, "volume_Å3_per_atom": 13.77, "volume_above_vegards_law_percent": 0.2, "mean_nearest_neighbour_distances_Å": {"Ti–Rh": 2.7, "Cr–Rh": 2.68}}, "ground_state": {"method": "r²SCAN", "program": "dft", "energy_above_hull_meV_per_atom": 15}, "notes_on_the_results": {"notes": ["The mixing energy takes the end members on their usual meshes, and would be 14.9 meV per atom with them on the cell's own k-points. In our tests on small cells of metals, the k-points left errors of up to 4 meV per atom in the mixing energy.", "The cell's spins were started in the antiferromagnetic order that was found for CrRh3. No other start was tried, so a lower state may exist, and a real alloy's spins may be disordered. The mixing energy is taken from each end member's own lowest state, which for TiRh3 has no moments.", "The structure is the supercell's average, in TiRh3's symmetry, and the atoms lie up to 0.02 Å from its sites. A learned potential took the relaxation's first steps, and DFT finished it.", "The formation energy is relative to antiferromagnetic bcc Cr, ω-Ti (lower in r²SCAN than its usual form) and fcc Rh."]}, "run_times": {"this_property": ["r²SCAN single point, 27 runs: from 4 s (4 atoms, 256 k-points, spin-polarised) to 23 s (8 atoms, 432 k-points, spin-polarised, light settings) on 4 vCPUs (AMD EPYC), summing to 3.9 min.", "r²SCAN single point (64 atoms, 5×5×5 k-mesh, spin-polarised): 6.8 min on 32 vCPUs (AMD EPYC).", "r²SCAN relaxation, 3 runs (4 atoms): from 5 s (686 k-points, 5 steps) to 12 s (3,456 k-points, 4 steps) on 4 vCPUs (AMD EPYC), summing to 27 s.", "r²SCAN relaxation, 2 runs (spin-polarised, 5 steps): 9 s (4 atoms, 4,000 k-points) and 8.7 min (64 atoms, 48 k-points) on 16 vCPUs (AMD EPYC).", "r²SCAN single point with band energies (4 atoms, 864 k-points, bands at 140 k-points): 5 s on 4 vCPUs (AMD EPYC).", "r²SCAN single point with band energies (8 atoms, 2,000 k-points, bands at 72 k-points, spin-polarised): 13 s on 16 vCPUs (AMD EPYC).", "The learned potential PET-OMat, first guess at the structure, which DFT may not use (4 atoms): 13 s on 4 vCPUs (AMD EPYC).", "r²SCAN single point, 2 runs (4 atoms, spin-polarised): 5 s (256 k-points) and 6 s (9×9×9 k-mesh, light settings) on 4 vCPUs (AMD EPYC).", "The learned potential PET-OMat, relaxations of the shaken end members, with the choice of their supercell (64 atoms): 24 s on 4 vCPUs (AMD EPYC).", "icet and the learned potential PET-OMat, search for a special quasirandom structure, and its relaxation to start DFT from (64 atoms): 20 s on 4 vCPUs (AMD EPYC).", "Together these used 6.4 vCPU-hours.", "Its runs, timed or not, include those on its pure end members."]}}